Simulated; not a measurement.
{"subject": "A step of wet etching: the Sc–O bond of ScF₂(H₂O)–OSc(OH)₂(H₂O), attacked in water by F⁻, with 3 further water molecules", "context": "The cluster is a free molecule that stands for one site of Sc₂O₃, with no lattice to hold it. A metal starts with at most four neighbours here, fewer than it has in many solids, and so may react far more easily than its film. Its levels include its uptake of water, which is taken to be fast, so they aren't like for like with a nonmetal's. It can take up only the case's own few waters, which it shares with any second metal, so it may still have too few. The etchant is met in ammonium fluoride and buffered HF. Clusters and etchants are crossed systematically, so this needn't be a workable etch, and one step's rate isn't a film's etch rate.", "cluster_smiles": "[OH][Sc]([OH])(<-[OH2])[O:2][Sc:1](<-[OH2])([F])[F]", "etchant_smiles": "[F-:3]", "numbered_atoms": "1 is the centre, 2 leaves it, and 3 or an atom like it attacks. Protons on N, O, S and halogens are free to move, so the names are of the starting forms.", "total_charge": -1, "method": {"search": "A learned potential (OrbMol-v2), with a correction for the solvent that we fitted to DFT, searched at random for the complexes, intermediates and saddles, with protons passing directly or by way of the other molecules. It kept only paths on which the named etchant breaks the named bond, though a water may bind the centre too, and which leave the cluster's other bonds whole. So an attack by another of the molecules, on another bond or on a capping group may be faster. It also left out structures with a further bridge to a metal, which can be much lower. Most of that search ran on a quicker network that we taught to copy the potential, which then refined the lowest. A second search tried more of the waters on each metal, and other ways of sharing them and their protons, at the minima and saddles of the likelier paths, and a third did so again at those that then seemed to decide the barrier. DFT converged those that seemed clearly lower, and ωB97M-V chose among them. B3LYP-D4 binds each of a metal's ligands about 10 kJ/mol more weakly than ωB97M-V. That, and its liking for H₃O⁺, were then allowed for in choosing those forms, the paths and the side wells. All structures are closed shells, so no path by way of radicals, or of the solid's own electrons and holes, was searched.", "structures_and_vibrations": "B3LYP-D4 in PySCF, in a C-PCM continuum of water with SMD's radii (but at least 2 Å for metals), then converged the lowest candidates, followed each saddle downhill to both its ends by relaxations in short steps, and gave the vibrations, by differences of its forces. Its basis is def2-SVP on H to F, and def2-TZVP on heavier atoms without the main groups' f functions, with diffuse functions on N, chalcogens and halogens. Every structure, vibration and energy here is from DFT or beyond. ", "energies": "Final energies are single points by PySCF, in the def2-TZVPD basis with density fitting, in SMD's continuum of water at 25 °C, with SMD18's radii for Br and I and at least 2 Å for each metal. Elements past Kr have def2's scalar-relativistic core potentials, and there is no other relativity, no spin–orbit coupling and no counterpoise correction. The second continuum is C-PCM, with 1.2 times the van der Waals radii (1.32 Å for H, and at least 2.4 Å for metals) and no surface tensions. The values in a vacuum are on the same structures. There most ions with two or more negative charges don't bind their last electrons, which only the basis holds in. CCSD(T) is a composite estimate of its basis limit in a vacuum, with ωB97M-V's solvation energy added: Hartree–Fock in quadruple zeta, MP2's correlation extrapolated from triple and quadruple zeta (both by PySCF), and Psi4's DLPNO-CCSD(T) less its local MP2 in triple zeta, with its normal cut-offs, but for a tight one on pairs and looser ones on triples. The bases are jun-cc-pV(n+d)Z for H, B to F and Al to Cl, cc-pwCVnZ for the d block, and aug-cc-pwCVnZ less its highest diffuse shell for the heavier p block, with core potentials from Cu on. The d block's outer cores and the heavier p block's d shells are correlated, and other cores are frozen. On 14 small reactions of ours, the local approximation was 0.014 eV (0.6% of their mean size) from canonical CCSD(T) on average, and at most 0.04 eV (3%), and bound every complex a little too weakly.", "charges_and_bond_orders": "Charges, Wiberg's bond orders (both in intrinsic atomic orbitals) and frontier levels are ωB97M-V's in SMD. Atoms are numbered by their lines in that point's own structure, and angles are in degrees.", "free_energies": "A free energy adds to each method's energy the zero-point and thermal terms of a rigid rotor and harmonic oscillator, with Grimme's free-rotor entropy for soft modes, at 1 mol/L. Each state is the lowest arrangement that was found for it, with no symmetry number or entropy of conformers, so values are for one bond. Changes of conformer and of hydrogen bonds, the moves of protons away from an intermediate's centre or within the reactants' and products' complexes, and a metal's uptake of water are all taken to be fast.", "barriers_and_rates": "The barrier is the largest rise in free energy along the path, from the separate reactants, their complex, or any intermediate that is reached before that rise's top. B3LYP-D4, with estimated thermal terms, judges which minima off the path are so reached. But where such a minimum seemed deep enough to raise the barrier, and its way in lay within about 30 kJ/mol of that top, ωB97M-V at 25 °C settles it for all methods. Every method's barrier is along the path that is lowest by ωB97M-V, which needn't be its own lowest. Rates are Eyring's, with no tunnelling or recrossing. The continuum is that of pure water at 25 °C at every temperature, which is a rough stand-in for a hot or concentrated bath, and its own entropy is counted in the energy. Bringing molecules together costs a gas's entropy here, so a barrier from the separate reactants probably grows too fast with temperature, by roughly 15 kJ/mol in 100 K, and these rates give no reliable activation energy."}, "known_errors": "These calculations missed their check against measurements, in every method. On 31 measured rates of molecules in water, ωB97M-V's barriers are 13 kJ/mol (17%) off on average, which is over a hundredfold in rate. It orders 49 of 53 clearly different pairs of molecules' rates rightly, but its differences are about as far off as the measured ones are large. Against 19 etch rates of Si, Ge and their compounds, each taken as one site's barrier, it's 27 kJ/mol (30%) off, and orders only 16 of 21 clear pairs rightly, so it doesn't predict selectivities. Its 22 activation energies are 30 kJ/mol (51%) too low on average. No molecule tested an oxidation, fluoride's attack on Si, or any bond of Si or Ge but Si–O, and nothing tested HfO₂, ZrO₂, a low-k film or any III–V compound but AlN. For metals, ωB97M-V's barriers are 15 kJ/mol (29%) too low on average for eight exchanges on dissolved Al and Ga. Against nine etch rates of metals' oxides they are 44 (54%) too low, and order only 8 of 14 clear pairs rightly. In our own tests, three new searches in place of the one, with an earlier and less thorough way of following them up, moved 102 barriers by 4 kJ/mol (6%) on average, 13 of them by over 10, and by at most 26. Converging and vibrating the structures again in a triple-zeta basis on every atom moved 21 smaller cases' barriers by 1.2 kJ/mol (1.4%) on average, and by at most 4. The forces leave out the grid's response. Adding it, on a finer grid, moved 34 structures' free energies by 0.3 kJ/mol on average (0.4% of a typical barrier), and by at most 3.", "separate_reactants": {"about": "The zero of every level is the cluster alone at 1 mol/L, and the etchant together with its waters at 1 mol/L, each in the continuum. The cluster's form has OH(Sc) and OH(Sc)(Sc) in place of the named form's O(Sc)(Sc) and OH₂(Sc), since none was found that is clearly lower by ωB97M-V. Its metal has taken up no more water there, so the other levels include any that it then binds.", "cluster": {"centre": "Sc6", "centre's_charge": 1.57, "centre's_neighbours": [{"atoms": "Sc6–O5", "group": "OH(Sc), which leaves", "length_ang": 2.05, "bond_order": 0.5, "charge": -0.85, "hydrogen_bonds_accepted": 0}, {"atoms": "Sc6–O7", "group": "OH", "length_ang": 1.986, "bond_order": 0.64, "charge": -0.88, "hydrogen_bonds_accepted": 1, "angle_from_the_leaving_atom": 102}, {"atoms": "Sc6–F8", "group": "F", "length_ang": 1.91, "bond_order": 0.67, "charge": -0.62, "hydrogen_bonds_accepted": 0, "angle_from_the_leaving_atom": 111}, {"atoms": "Sc6–F9", "group": "F", "length_ang": 1.916, "bond_order": 0.65, "charge": -0.62, "hydrogen_bonds_accepted": 0, "angle_from_the_leaving_atom": 110}], "highest_filled_eV": -11.01, "lowest_empty_eV": 0.459, "imaginary_modes_counted_as_real_per_cm": ["22i"]}, "etchant_with_its_waters": {"molecules": "F⁻ + 3 H₂O", "highest_filled_eV": -11.043, "imaginary_modes_counted_as_real_per_cm": ["44i"]}}, "mechanism": "binding first: the metal takes a new group, beside its waters or in place of one, and the bond breaks afterwards", "lowest_path_found": [{"point": "the reactants' complex", "molecules": "Sc₂H₁₂O₈F₂ + F⁻", "free_energy_at_25_C_kJ_per_mol": {"ωB97M-V": -70.8, "PBE0-D3(BJ)": -52.7, "r²SCAN-D4": -74.1, "LC-ωPBE-D3(BJ)": -56.0, "ωB97M-V in C-PCM": -112.6}, "energy_without_thermal_terms_by_ωB97M-V_kJ_per_mol": -166.9, "centre": "Sc6", "centre's_charge": 1.39, "centre's_neighbours": [{"atoms": "Sc6–O5", "group": "OH(Sc), which leaves", "length_ang": 2.166, "bond_order": 0.37, "charge": -0.87, "hydrogen_bonds_accepted": 0}, {"atoms": "Sc6–O7", "group": "OH", "length_ang": 2.044, "bond_order": 0.58, "charge": -0.88, "hydrogen_bonds_accepted": 1, "angle_from_the_leaving_atom": 88}, {"atoms": "Sc6–F8", "group": "F", "length_ang": 1.965, "bond_order": 0.59, "charge": -0.65, "hydrogen_bonds_accepted": 0, "angle_from_the_leaving_atom": 169}, {"atoms": "Sc6–F9", "group": "F", "length_ang": 1.96, "bond_order": 0.6, "charge": -0.65, "hydrogen_bonds_accepted": 0, "angle_from_the_leaving_atom": 92}, {"atoms": "Sc6–O12", "group": "OH₂", "length_ang": 2.277, "bond_order": 0.28, "charge": -0.75, "hydrogen_bonds_accepted": 0, "angle_from_the_leaving_atom": 82}, {"atoms": "Sc6–O13", "group": "OH₂", "length_ang": 2.299, "bond_order": 0.26, "charge": -0.77, "hydrogen_bonds_accepted": 0, "angle_from_the_leaving_atom": 85}]}, {"point": "saddle 1", "what": "Between the two ends of its descents, Sc6–F10 forms.", "unstable_mode_per_cm": "113i", "that_mode_mostly_changes": ["Sc6–F10"], "free_energy_at_25_C_kJ_per_mol": {"ωB97M-V": -41.6, "PBE0-D3(BJ)": -15.9, "r²SCAN-D4": -42.3, "LC-ωPBE-D3(BJ)": -22.8, "ωB97M-V in C-PCM": -81.7}, "energy_without_thermal_terms_by_ωB97M-V_kJ_per_mol": -145.1, "centre": "Sc6", "centre's_charge": 1.43, "centre's_neighbours": [{"atoms": "Sc6–O5", "group": "OH(Sc), which leaves", "length_ang": 2.091, "bond_order": 0.45, "charge": -0.88, "hydrogen_bonds_accepted": 0}, {"atoms": "Sc6–F8", "group": "F", "length_ang": 1.956, "bond_order": 0.59, "charge": -0.65, "hydrogen_bonds_accepted": 0, "angle_from_the_leaving_atom": 155}, {"atoms": "Sc6–F9", "group": "F", "length_ang": 1.922, "bond_order": 0.67, "charge": -0.61, "hydrogen_bonds_accepted": 0, "angle_from_the_leaving_atom": 103}, {"atoms": "Sc6–F10", "group": "F", "length_ang": 2.796, "bond_order": 0.1, "charge": -0.68, "hydrogen_bonds_accepted": 3, "angle_from_the_leaving_atom": 75}, {"atoms": "Sc6–O12", "group": "OH₂", "length_ang": 2.276, "bond_order": 0.27, "charge": -0.75, "hydrogen_bonds_accepted": 0, "angle_from_the_leaving_atom": 84}, {"atoms": "Sc6–O13", "group": "OH", "length_ang": 2.056, "bond_order": 0.55, "charge": -0.88, "hydrogen_bonds_accepted": 2, "angle_from_the_leaving_atom": 86}]}, {"point": "intermediate 1", "what": "an intermediate with the bond whole, and a new group other than water on the metal", "molecules": "Sc₂H₁₂O₈F₃⁻", "free_energy_at_25_C_kJ_per_mol": {"ωB97M-V": -104.1, "PBE0-D3(BJ)": -74.1, "r²SCAN-D4": -99.1, "LC-ωPBE-D3(BJ)": -85.2, "ωB97M-V in C-PCM": -148.5}, "energy_without_thermal_terms_by_ωB97M-V_kJ_per_mol": -185.2, "centre": "Sc6", "centre's_charge": 1.4, "centre's_neighbours": [{"atoms": "Sc6–O5", "group": "OH(Sc), which leaves", "length_ang": 2.132, "bond_order": 0.41, "charge": -0.88, "hydrogen_bonds_accepted": 0}, {"atoms": "Sc6–O7", "group": "OH₂", "length_ang": 2.256, "bond_order": 0.28, "charge": -0.77, "hydrogen_bonds_accepted": 0, "angle_from_the_leaving_atom": 83}, {"atoms": "Sc6–F8", "group": "F", "length_ang": 1.97, "bond_order": 0.58, "charge": -0.66, "hydrogen_bonds_accepted": 0, "angle_from_the_leaving_atom": 93}, {"atoms": "Sc6–F9", "group": "F", "length_ang": 1.97, "bond_order": 0.58, "charge": -0.66, "hydrogen_bonds_accepted": 0, "angle_from_the_leaving_atom": 94}, {"atoms": "Sc6–F10", "group": "F", "length_ang": 1.982, "bond_order": 0.56, "charge": -0.67, "hydrogen_bonds_accepted": 0, "angle_from_the_leaving_atom": 165}, {"atoms": "Sc6–O12", "group": "OH₂", "length_ang": 2.255, "bond_order": 0.28, "charge": -0.76, "hydrogen_bonds_accepted": 0, "angle_from_the_leaving_atom": 83}]}, {"point": "saddle 2", "what": "Between the two ends of its descents, H16 moves from O11 to O5 and H21 moves from O3 to O11.", "unstable_mode_per_cm": "1204i", "that_mode_mostly_changes": ["O11–H21", "O3–H21", "O11–H16", "O5–H16"], "free_energy_at_25_C_kJ_per_mol": {"ωB97M-V": -50.8, "PBE0-D3(BJ)": -41.8, "r²SCAN-D4": -67.5, "LC-ωPBE-D3(BJ)": -42.6, "ωB97M-V in C-PCM": -94.9}, "energy_without_thermal_terms_by_ωB97M-V_kJ_per_mol": -124.3, "centre": "Sc6", "centre's_charge": 1.43, "centre's_neighbours": [{"atoms": "Sc6–O5", "group": "OH₂(Sc), which leaves", "length_ang": 2.265, "bond_order": 0.26, "charge": -0.77, "hydrogen_bonds_accepted": 0}, {"atoms": "Sc6–O7", "group": "OH₂", "length_ang": 2.239, "bond_order": 0.29, "charge": -0.76, "hydrogen_bonds_accepted": 0, "angle_from_the_leaving_atom": 83}, {"atoms": "Sc6–F8", "group": "F", "length_ang": 1.959, "bond_order": 0.59, "charge": -0.65, "hydrogen_bonds_accepted": 0, "angle_from_the_leaving_atom": 84}, {"atoms": "Sc6–F9", "group": "F", "length_ang": 1.955, "bond_order": 0.61, "charge": -0.64, "hydrogen_bonds_accepted": 0, "angle_from_the_leaving_atom": 171}, {"atoms": "Sc6–F10", "group": "F", "length_ang": 1.955, "bond_order": 0.6, "charge": -0.65, "hydrogen_bonds_accepted": 0, "angle_from_the_leaving_atom": 91}, {"atoms": "Sc6–O13", "group": "OH₂", "length_ang": 2.225, "bond_order": 0.3, "charge": -0.76, "hydrogen_bonds_accepted": 0, "angle_from_the_leaving_atom": 84}], "other_changing_bonds": [{"atoms": "O3–H21", "length_ang": 1.204, "bond_order": 0.43}, {"atoms": "O5–H16", "length_ang": 1.168, "bond_order": 0.45}, {"atoms": "O11–H16", "length_ang": 1.264, "bond_order": 0.38}, {"atoms": "O11–H21", "length_ang": 1.22, "bond_order": 0.41}]}, {"point": "intermediate 2", "what": "an intermediate with the bond whole, and a new group other than water on the metal", "molecules": "Sc₂H₁₀O₇F₃⁻ + H₂O", "free_energy_at_25_C_kJ_per_mol": {"ωB97M-V": -62.8, "PBE0-D3(BJ)": -45.9, "r²SCAN-D4": -68.3, "LC-ωPBE-D3(BJ)": -47.5, "ωB97M-V in C-PCM": -96.9}, "energy_without_thermal_terms_by_ωB97M-V_kJ_per_mol": -154.6, "centre": "Sc6", "centre's_charge": 1.44, "centre's_neighbours": [{"atoms": "Sc6–O5", "group": "OH₂(Sc), which leaves", "length_ang": 2.368, "bond_order": 0.2, "charge": -0.69, "hydrogen_bonds_accepted": 0}, {"atoms": "Sc6–O7", "group": "OH₂", "length_ang": 2.222, "bond_order": 0.3, "charge": -0.75, "hydrogen_bonds_accepted": 0, "angle_from_the_leaving_atom": 82}, {"atoms": "Sc6–F8", "group": "F", "length_ang": 1.978, "bond_order": 0.55, "charge": -0.63, "hydrogen_bonds_accepted": 1, "angle_from_the_leaving_atom": 86}, {"atoms": "Sc6–F9", "group": "F", "length_ang": 1.947, "bond_order": 0.61, "charge": -0.64, "hydrogen_bonds_accepted": 0, "angle_from_the_leaving_atom": 87}, {"atoms": "Sc6–F10", "group": "F", "length_ang": 1.934, "bond_order": 0.65, "charge": -0.62, "hydrogen_bonds_accepted": 0, "angle_from_the_leaving_atom": 172}, {"atoms": "Sc6–O13", "group": "OH₂", "length_ang": 2.199, "bond_order": 0.32, "charge": -0.77, "hydrogen_bonds_accepted": 0, "angle_from_the_leaving_atom": 82}], "imaginary_modes_counted_as_real_per_cm": ["31i"]}, {"point": "saddle 3", "what": "Between the two ends of its descents, Sc6–O5 breaks.", "unstable_mode_per_cm": "70i", "that_mode_mostly_changes": ["O5–Sc6"], "free_energy_at_25_C_kJ_per_mol": {"ωB97M-V": -54.6, "PBE0-D3(BJ)": -30.6, "r²SCAN-D4": -54.9, "LC-ωPBE-D3(BJ)": -37.4, "ωB97M-V in C-PCM": -94.5}, "energy_without_thermal_terms_by_ωB97M-V_kJ_per_mol": -138.8, "centre": "Sc6", "centre's_charge": 1.44, "centre's_neighbours": [{"atoms": "Sc6–O5", "group": "OH₂(Sc), which leaves", "length_ang": 2.85, "bond_order": 0.08, "charge": -0.7, "hydrogen_bonds_accepted": 0}, {"atoms": "Sc6–O7", "group": "OH", "length_ang": 2.044, "bond_order": 0.54, "charge": -0.92, "hydrogen_bonds_accepted": 1, "angle_from_the_leaving_atom": 81}, {"atoms": "Sc6–F8", "group": "F", "length_ang": 1.932, "bond_order": 0.65, "charge": -0.62, "hydrogen_bonds_accepted": 0, "angle_from_the_leaving_atom": 170}, {"atoms": "Sc6–F9", "group": "F", "length_ang": 2.008, "bond_order": 0.48, "charge": -0.65, "hydrogen_bonds_accepted": 1, "angle_from_the_leaving_atom": 61}, {"atoms": "Sc6–F10", "group": "F", "length_ang": 1.957, "bond_order": 0.6, "charge": -0.65, "hydrogen_bonds_accepted": 0, "angle_from_the_leaving_atom": 86}, {"atoms": "Sc6–O13", "group": "OH₂", "length_ang": 2.231, "bond_order": 0.3, "charge": -0.77, "hydrogen_bonds_accepted": 0, "angle_from_the_leaving_atom": 84}]}, {"point": "the products' complex", "molecules": "ScH₆O₃F₃ + ScH₆O₅⁻", "free_energy_at_25_C_kJ_per_mol": {"ωB97M-V": -74.7, "PBE0-D3(BJ)": -55.3, "r²SCAN-D4": -76.7, "LC-ωPBE-D3(BJ)": -60.0, "ωB97M-V in C-PCM": -121.2}, "energy_without_thermal_terms_by_ωB97M-V_kJ_per_mol": -156.4, "centre": "Sc6", "centre's_charge": 1.41, "centre's_neighbours": [{"atoms": "Sc6–O5", "group": "OH(Sc), which leaves", "length_ang": 6.677, "bond_order": 0, "charge": -0.95, "hydrogen_bonds_accepted": 0}, {"atoms": "Sc6–O7", "group": "OH₂", "length_ang": 2.22, "bond_order": 0.31, "charge": -0.76, "hydrogen_bonds_accepted": 0}, {"atoms": "Sc6–F8", "group": "F", "length_ang": 1.959, "bond_order": 0.59, "charge": -0.65, "hydrogen_bonds_accepted": 0}, {"atoms": "Sc6–F9", "group": "F", "length_ang": 1.961, "bond_order": 0.59, "charge": -0.65, "hydrogen_bonds_accepted": 0}, {"atoms": "Sc6–F10", "group": "F", "length_ang": 1.961, "bond_order": 0.59, "charge": -0.65, "hydrogen_bonds_accepted": 0}, {"atoms": "Sc6–O12", "group": "OH₂", "length_ang": 2.223, "bond_order": 0.31, "charge": -0.75, "hydrogen_bonds_accepted": 0}, {"atoms": "Sc6–O13", "group": "OH₂", "length_ang": 2.218, "bond_order": 0.31, "charge": -0.76, "hydrogen_bonds_accepted": 0}]}], "barrier": {"at_25_C_kJ_per_mol": {"ωB97M-V": 53.3, "PBE0-D3(BJ)": 43.5, "r²SCAN-D4": 44.2, "LC-ωPBE-D3(BJ)": 47.8, "ωB97M-V in C-PCM": 54.0}, "range_over_the_methods_kJ_per_mol": 10.5, "that_range_as_percent_of_ωB97M-V's_barrier": 20, "by_ωB97M-V_it_runs": "from intermediate 1 to saddle 2", "its_parts_by_ωB97M-V_kJ_per_mol": {"energy_in_a_vacuum": -31.3, "the_continuum": 92.2, "zero_point_energy": -13.6, "thermal_enthalpy": -6.7, "minus_T_times_entropy": 12.6}, "the_same_rise_by_the_structures'_B3LYP-D4_kJ_per_mol": 38.7}, "rates": [{"celsius": 25, "barrier_by_ωB97M-V_kJ_per_mol": 53.3, "log10_of_the_rate_per_second_with_1_mol_per_L_of_etchant": {"ωB97M-V": 3.5, "PBE0-D3(BJ)": 5.2, "r²SCAN-D4": 5.0, "LC-ωPBE-D3(BJ)": 4.4, "ωB97M-V in C-PCM": 3.3}}, {"celsius": 80, "barrier_by_ωB97M-V_kJ_per_mol": 55.8, "log10_of_the_rate_per_second_with_1_mol_per_L_of_etchant": {"ωB97M-V": 4.6, "PBE0-D3(BJ)": 6.3, "r²SCAN-D4": 6.2, "LC-ωPBE-D3(BJ)": 5.6, "ωB97M-V in C-PCM": 4.6}}], "net_reaction": {"about": "That bond's reaction with the neutral reagent, between separate molecules in the continuum with no explicit water, each at 1 mol/L but for water, which is pure. The form of [OH][Sc]([OH])(<-[OH2])[O][Sc](<-[OH2])([F])[F] that is used has OH(Sc) and OH(Sc)(Sc) in place of the named form's O(Sc)(Sc) and OH₂(Sc), since none was found that is clearly lower by ωB97M-V. Against eight measured equilibria, ωB97M-V's net reactions are 28 kJ/mol (109%) too favourable for the four in which HF replaces a borate's OH, and 6 (47%) off on average for the rest. Against the NBS tables (Wagman et al., J. Phys. Chem. Ref. Data 11, Suppl. 2, 1982), ωB97M-V in SMD hydrates a lone HF 14 kJ/mol (43%) too weakly, and a water 4 kJ/mol (16%) too strongly, which by itself makes the side with HF too high.", "smiles": "F + [OH][Sc]([OH])(<-[OH2])[O][Sc](<-[OH2])([F])[F] >> [OH2]->[Sc]([F])([F])[F] + [OH][Sc]([OH])([OH])<-[OH2]", "free_energy_at_25_C_kJ_per_mol": {"ωB97M-V": -29.7, "PBE0-D3(BJ)": -23.0, "r²SCAN-D4": -28.2, "LC-ωPBE-D3(BJ)": -29.2, "CCSD(T)": -24.9, "ωB97M-V in C-PCM": -18.6}, "energy_without_thermal_terms_by_ωB97M-V_kJ_per_mol": -11.1}, "other_saddles_or_held_points": {"about": "These are the structures' own B3LYP-D4 energies, with no thermal terms, above the reactants' complex. None is on the paths above.", "list": [{"between": ["the products' complex", "intermediate 1"], "is_a_saddle": true, "energy_kJ_per_mol": 29.9, "changing_bonds_ang": ["O–Sc 3.28"]}]}, "starts_in_the_search": 11148, "series": ["MF₂(H₂O)–OM(OH)₂(H₂O), in which what changes is the element M", "ScF₂(H₂O)–OSc(OH)₂(H₂O) with each etchant"], "structures_ang": {"the separate cluster": ["O -2.008 0.339 -2.004", "Sc -0.599 0.959 -0.834", "O 1.250 0.039 -1.333", "O -0.438 2.875 -0.749", "O -0.842 0.148 1.045", "Sc 0.300 -1.322 1.904", "O 1.588 -1.745 0.453", "F -0.769 -2.823 2.409", "F 1.218 -0.633 3.437", "H -2.518 0.845 -2.651", "H 2.047 0.574 -1.476", "H -1.556 0.522 1.587", "H -0.898 3.576 -1.231", "H 1.487 -0.715 -0.670", "H 1.738 -2.640 0.113"], "the reactants' complex": ["O -1.202 -3.188 -1.422", "Sc -0.833 -1.430 -0.648", "O -1.117 -0.253 -2.485", "O -0.199 -2.204 1.306", "O 1.017 -0.532 -0.684", "Sc 1.302 1.582 -0.308", "O -0.079 1.958 -1.768", "F 1.514 3.410 0.382", "F 2.933 1.612 -1.393", "F 0.693 -0.410 2.831", "O -2.283 -0.366 0.234", "O 2.488 0.771 1.458", "O -0.418 1.346 1.198", "H -2.019 -3.508 -1.828", "H -0.099 0.760 1.932", "H 1.776 -1.075 -0.429", "H -0.808 -2.776 1.797", "H -0.760 0.695 -2.271", "H -0.718 2.675 -1.650", "H -2.958 0.058 -0.314", "H -1.203 0.850 0.837", "H 1.879 0.268 2.083", "H 2.955 1.424 2.000", "H -2.019 -0.148 -2.821", "H 0.161 -1.515 1.964"], "saddle 1": ["O -1.403 -2.844 1.031", "Sc -1.236 -1.197 -0.057", "O -1.847 0.278 1.497", "O 0.025 -1.942 -1.725", "O 0.708 -0.742 0.753", "Sc 2.078 0.713 0.135", "O -0.991 0.814 -1.277", "F 2.621 2.514 -0.402", "F 3.773 -0.121 0.486", "F -0.207 2.142 0.880", "O -3.002 -1.374 -0.972", "O 1.817 1.507 2.252", "O 1.594 0.125 -1.774", "H -2.197 -3.395 1.014", "H -2.760 0.603 1.470", "H 0.743 -0.926 1.703", "H 0.726 -1.227 -1.887", "H -0.799 1.500 -0.591", "H -0.119 0.706 -1.730", "H -3.331 -0.719 -1.602", "H 2.102 0.438 -2.536", "H 0.956 1.943 2.007", "H 2.420 2.217 2.523", "H -1.251 1.081 1.376", "H -0.417 -2.094 -2.575"], "intermediate 1": ["O -2.780 -0.490 -1.803", "Sc -1.112 -0.141 -0.737", "O -0.480 1.110 -2.575", "O 0.060 -1.711 -1.329", "O 0.519 0.931 0.105", "Sc 2.126 0.359 1.385", "O 2.214 -1.448 0.038", "F 1.869 1.897 2.589", "F 3.497 1.234 0.273", "F 3.378 -0.639 2.553", "O -1.586 -1.078 1.018", "O 0.503 -0.762 2.478", "O -2.207 1.786 -0.077", "H -3.209 0.148 -2.387", "H 0.468 1.294 -2.672", "H 0.241 -1.850 -2.269", "H -2.392 -0.832 1.492", "H 2.411 -2.292 0.470", "H 1.377 -1.604 -0.534", "H -1.893 2.212 0.736", "H -0.357 -0.919 1.943", "H -0.778 0.801 -3.445", "H 0.751 -1.618 2.856", "H 0.554 1.872 -0.115", "H -3.172 1.740 0.006"], "saddle 2": ["O 1.733 0.384 0.875", "Sc 0.093 -0.489 1.618", "O 0.160 -2.579 1.292", "O -1.445 0.830 1.776", "O -0.722 -0.592 -0.563", "Sc -0.729 1.085 -2.086", "O -1.134 2.351 -0.283", "F -2.652 0.726 -2.192", "F -0.669 2.722 -3.153", "F -0.141 -0.141 -3.490", "O 0.223 -2.750 -1.101", "O 0.515 -0.680 3.542", "O 1.390 1.351 -1.461", "H 2.489 0.671 1.404", "H 0.731 -3.147 1.829", "H -0.264 -1.592 -0.956", "H -1.622 1.261 2.624", "H -1.279 1.816 0.576", "H 1.127 -2.652 -1.436", "H -1.672 -0.781 -0.479", "H 0.277 -2.806 0.116", "H 0.406 0.012 4.209", "H -0.475 3.029 -0.072", "H 1.604 0.982 -0.529", "H 2.058 0.989 -2.061"], "intermediate 2": ["O 0.534 1.572 3.366", "Sc 0.313 1.239 1.427", "O 0.948 2.991 0.732", "O -1.687 0.874 1.365", "O 0.065 0.671 -0.954", "Sc -0.882 -1.355 -1.733", "O -0.026 -2.138 0.162", "F 0.888 -1.731 -2.531", "F -1.607 -0.312 -3.209", "F -1.745 -3.042 -2.120", "O 2.622 -0.063 -1.263", "O 1.557 -0.392 1.215", "O -2.519 -0.722 -0.408", "H 0.936 2.358 3.757", "H 1.007 3.177 -0.215", "H -0.327 1.428 -1.420", "H -2.217 0.916 2.173", "H -0.664 -2.410 0.838", "H 2.219 -0.805 -1.763", "H 1.021 0.636 -1.232", "H 2.430 -0.273 -0.313", "H 2.059 -0.693 1.986", "H 0.630 -1.511 0.628", "H -2.240 -0.058 0.338", "H -3.312 -0.357 -0.830"], "saddle 3": ["O 0.503 1.504 2.988", "Sc 0.224 1.234 1.032", "O 0.053 3.138 0.419", "O -1.731 0.653 1.051", "O 0.295 0.652 -1.182", "Sc -0.960 -1.751 -2.060", "O 0.360 -2.543 -0.715", "F -2.085 -3.190 -2.692", "F -1.767 0.009 -2.592", "F 0.335 -1.735 -3.528", "O 2.480 1.371 0.593", "O 0.832 -0.918 1.213", "O -2.252 -1.470 -0.263", "H 1.328 1.856 3.350", "H 0.094 3.849 1.073", "H -0.494 0.800 -1.754", "H -2.421 1.320 0.925", "H 1.198 -2.873 -1.069", "H 2.906 2.231 0.731", "H 1.069 0.907 -1.706", "H 3.054 0.719 1.026", "H 0.652 -1.588 0.458", "H 0.622 -1.369 2.044", "H -2.224 -2.196 0.378", "H -2.071 -0.610 0.278"], "the products' complex": ["O 0.967 -0.864 1.558", "Sc -0.509 -1.738 0.470", "O -0.459 -1.214 -1.495", "O -1.859 -0.316 1.009", "O -1.527 -3.357 1.044", "Sc 0.464 2.825 -0.504", "O -1.533 1.887 -0.255", "F -0.286 3.629 -2.126", "F 2.335 3.317 -0.824", "F 0.028 4.300 0.714", "O 1.093 -3.337 0.000", "O 0.963 0.943 -1.576", "O 0.974 1.686 1.330", "H 1.859 -1.236 1.597", "H -0.107 -1.844 -2.139", "H -2.425 -3.269 1.392", "H -2.800 -0.521 1.092", "H -2.094 1.847 -1.044", "H -1.683 1.006 0.254", "H 1.883 -3.054 -0.488", "H 0.787 -4.141 -0.449", "H 1.890 0.663 -1.589", "H 0.402 0.089 -1.566", "H 0.991 0.664 1.424", "H 0.647 2.035 2.172"]}, "run_times": ["search by a learned potential (OrbMol-v2) plus a model of solvation (25 atoms): 636 s on 32 vCPUs (AMD EPYC).", "convergence of saddles, with the descents to their ends, by B3LYP-D4 in C-PCM water, in PySCF, 6 runs (25 atoms): 474 to 1,087 s each on 16 vCPUs (AMD EPYC, Intel Xeon).", "relaxation of the lowest candidates by B3LYP-D4 in C-PCM water, in PySCF, 8 runs (25 atoms): 180 to 656 s each on 16 vCPUs (AMD EPYC, Intel Xeon).", "search by a learned potential (OrbMol-v2) plus a model of solvation, 7 runs (10 to 25 atoms): 67 to 1,402 s each on 16 vCPUs (AMD EPYC, Intel Xeon).", "vibrations by B3LYP-D4 in C-PCM water, in PySCF, 9 runs (25 atoms): 469 to 996 s each on 32 vCPUs (AMD EPYC, Intel Xeon).", "def2-TZVPD single points in PySCF, in four functionals in SMD water, and in ωB97M-V also in C-PCM and a vacuum, 13 runs (25 atoms): 619 to 985 s each on 8 vCPUs (AMD EPYC, Intel Xeon).", "relaxation of the lowest candidates by B3LYP-D4 in C-PCM water, in PySCF, 2 runs (15 atoms): 441 to 444 s each on 8 vCPUs (AMD EPYC).", "vibrations by B3LYP-D4 in C-PCM water, in PySCF, 2 runs (15 atoms): 235 to 261 s each on 16 vCPUs (AMD EPYC).", "def2-TZVPD single points in PySCF, in four functionals in SMD water, and in ωB97M-V also in C-PCM and a vacuum, 6 runs (2 to 15 atoms): 11 to 455 s each on 4 vCPUs (AMD EPYC, Intel Xeon).", "relaxation of the lowest candidates by B3LYP-D4 in C-PCM water, in PySCF, 4 runs (2 to 10 atoms): 12 to 149 s each on 4 vCPUs (AMD EPYC, Intel Xeon).", "vibrations by B3LYP-D4 in C-PCM water, in PySCF, 4 runs (2 to 10 atoms): 7 to 135 s each on 4 vCPUs (AMD EPYC, Intel Xeon).", "search by a learned potential (OrbMol-v2) plus a model of solvation, 3 runs (2 to 10 atoms): 11 to 258 s each on 4 vCPUs (AMD EPYC)."]}